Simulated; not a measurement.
{"material": "PtSb", "space_group": "P6_3/mmc (194)", "method": "Plane-wave PAW DFT in our DFT code, on a perfect, fully ordered crystal, which may really be disordered, or stable only at another pressure or temperature. The main method, r²SCAN, relaxed it at 0 K within its space group, and searched its primitive cell for a lower electronic or magnetic state. Its Fermi surface is in r²SCAN, PBEsol, LAK (the meta-GGA of Lebeda, Aschebrock and Kümmel), HSE06 and r²SCAN with spin–orbit coupling, all from that structure and any moments, with no further search. Spin–orbit coupling is left out unless it's named. The interpolated bands were cut into sheets at a row of energies, for a thermal mean at 295 K, and Chambers's formula was summed over the electrons' semiclassical orbits on them, without magnetic breakdown. Except in any section on phonons, the scattering isn't calculated. Every state is assumed to have either the same mean free path λ or the same relaxation time, whose size then cancels from the weak-field Hall coefficient. In r²SCAN with spin–orbit coupling the sheets are the program's coarser ones, since the run with the usual ones failed. The Hall tensors for assumed scattering in r²SCAN with spin–orbit coupling, at 295 K, and any bands' parts of them, come instead from further runs, in which our own code summed the weak-field limit of Chambers's formula over the sheets' triangles, with no orbits. Those sheets were cut at the usual accuracy, though in r²SCAN with spin–orbit coupling without the program's optional refinement.", "definitions": "The Hall tensor R is that of E = (R B) × J, and is negative for electrons. Its mean is a third of its trace. The Hall density is 1/|eR|, from that mean, and counts the carriers only for a single round pocket. ρλ is the resistivity times an equal path, and its mean is that of the mean conductivity. The Hall mobility is the size of the mean R over the mean resistivity, so in an anisotropic metal it mixes directions. It's left out where the anisotropy is extreme, or puts it above the mobility for every choice of axes. The ballistic conductance is per area of the named plane. x lies along a, y in the plane of a and b, and z at right angles to both.", "tests": "Our tests, as shares of a Hall tensor's largest component (or of 0.5e-10 m³/C, if that is more), for assumed scattering: in the main method, finer meshes and sheets moved about 4,000 metals' tensors at 0 K by a median 0.3%, about one in 100 by over 10%, and the worst by 56%. Our own sum over the triangles stands in for the orbits where the usual sheets failed, where ρλ differs over tenfold between directions, or where the tensors at 0 and 295 K lie very far apart. In PBEsol, VASP with BoltzTraP2 repeated 131 cells of up to 8 atoms within a median 2.5% for equal paths and 5% for equal times, though a tenth were over about 20% off, and the worst 73%. The finer settings moved the mean transverse magnetoresistance at 100 T nm by a median 0.3% of itself and up to 20%, where it's over 0.001%. HSE06's k-mesh is twice as coarse as the others', and neither it nor the phonons' meshes were tested.", "lab_check": "Our Hall coefficients missed their lab check, which was fixed beforehand for equal paths. In 15 nonmagnetic compounds at room temperature, two of them silicides and none an aluminide, the main method's differed from the measured ones by a median 59%, with one sign wrong, and 5 of 14 elements' signs were wrong too. For equal times the compounds' differed by 57%, with no sign wrong. With the phonons' own scattering they differed by 39%, with no sign wrong, in the 14 that gave a value. Most of the measurements are of films or were read off figures, and three doubtful ones were left out. Other studies of three of our worst misses, which we looked for only afterwards, differ from those used by up to tenfold and lie nearer to ours, so these figures may overstate our errors up to twofold.", "series": ["The Pt–Sb system: Hall coefficients", "Crystals in P6_3/mmc with 2 Sb and 2 X in the primitive cell: Hall coefficients", "Crystals in P6_3/mmc with 2 Pt and 2 X in the primitive cell: Hall coefficients"], "doubts": ["Some of these results are doubtful; see the notes after them."], "with_the_phonons'_scattering": {"method": "The linearised Boltzmann equation was solved at 295 K, at each functional's own 0 K lattice and without spin–orbit coupling, with harmonic phonons and their couplings from density-functional perturbation theory. It leaves out thermal expansion, anharmonicity, defects and all other scattering. The mean free path is ρλ over the resistivity, averaged over three axes.", "by_method": {"r²SCAN": {"Hall_coefficient_1e-10_m3_C": {"field along a": -0.736, "field along c": -1.73, "mean": -1.07}, "resistivity_uohm_cm": {"along a": 16.9, "along c": 20.8, "mean": 18.1}, "mean_free_path_nm": 5.98, "Hall_mobility_cm2_V_s": 5.9, "cell_lengths_A": [4.179, 4.179, 5.526]}, "PBEsol": {"Hall_coefficient_1e-10_m3_C": {"field along a": -0.782, "field along c": -1.39, "mean": -0.985}, "resistivity_uohm_cm": {"along a": 15.1, "along c": 19.5, "mean": 16.4}, "mean_free_path_nm": 6.3, "Hall_mobility_cm2_V_s": 6.0, "cell_lengths_A": [4.17, 4.17, 5.472]}, "RPBE": {"Hall_coefficient_1e-10_m3_C": {"field along a": -1.04, "field along c": -1.75, "mean": -1.28}, "resistivity_uohm_cm": {"along a": 17.2, "along c": 22.2, "mean": 18.6}, "mean_free_path_nm": 5.61, "Hall_mobility_cm2_V_s": 6.9, "cell_lengths_A": [4.254, 4.254, 5.589]}}, "the_resistivity's_lab_check": "This method missed its lab check. At room temperature the main method differed from the measured phonon-limited resistivities of 10 compounds by a factor of 1.6 on average (7 too low). Studies of one compound can differ by 70%. It differed from 16 less certain values, most of which include defects' resistance, by a factor of 1.9 on average (15 too low)."}, "Hall_coefficient_at_295_K_for_assumed_scattering_1e-10_m3_C": {"r²SCAN": {"equal_mean_free_paths": {"field along a": -1.1, "field along c": -2.32, "mean": -1.51}, "equal_relaxation_times": {"field along a": -0.053, "field along c": -1.79, "mean": -0.632}}, "PBEsol": {"equal_mean_free_paths": {"field along a": -1.01, "field along c": -1.97, "mean": -1.33}, "equal_relaxation_times": {"field along a": -0.223, "field along c": -1.66, "mean": -0.702}}, "LAK": {"equal_mean_free_paths": {"field along a": -1.08, "field along c": -2.52, "mean": -1.56}, "equal_relaxation_times": {"field along a": 0.163, "field along c": -1.88, "mean": -0.517}}, "HSE06": {"equal_mean_free_paths": {"field along a": -0.854, "field along c": -2.22, "mean": -1.31}, "equal_relaxation_times": {"field along a": 0.133, "field along c": -1.71, "mean": -0.483}}, "r²SCAN with spin–orbit coupling": {"equal_mean_free_paths": {"field along a": -0.759, "field along c": -2.59, "mean": -1.37}, "equal_relaxation_times": {"field along a": 0.645, "field along c": -2.04, "mean": -0.251}}}, "its_mean_for_equal_paths": {"sign": "All 5 methods with a value have it negative, though they share that assumption.", "range_across_methods_1e-10_m3_C": 0.25, "as_percent_of_their_mean_size": 18.0}, "from_that_mean": {"r²SCAN": {"sign": "as of electrons", "Hall_density_1e22_per_cm3": 4.14, "Hall_density_per_atom": 0.865, "Hall_mobility_for_each_nm_of_path_cm2_V_s": 1.39}, "PBEsol": {"sign": "as of electrons", "Hall_density_1e22_per_cm3": 4.7, "Hall_density_per_atom": 0.982, "Hall_mobility_for_each_nm_of_path_cm2_V_s": 1.28}, "LAK": {"sign": "as of electrons", "Hall_density_1e22_per_cm3": 4.0, "Hall_density_per_atom": 0.837, "Hall_mobility_for_each_nm_of_path_cm2_V_s": 1.37}, "HSE06": {"sign": "as of electrons", "Hall_density_1e22_per_cm3": 4.76, "Hall_density_per_atom": 0.996, "Hall_mobility_for_each_nm_of_path_cm2_V_s": 1.17}, "r²SCAN with spin–orbit coupling": {"sign": "as of electrons", "Hall_density_1e22_per_cm3": 4.56, "Hall_density_per_atom": 0.953, "Hall_mobility_for_each_nm_of_path_cm2_V_s": 1.17}}, "by_band_in_r²SCAN_for_equal_paths": {"about": "The bands near the Fermi level, upwards in energy, but for those with next to no part. Two that a screw axis sticks together on a face of the zone count as one.", "bands": [{"percent_of_the_conductivity": 8.5, "part_of_the_mean_Hall_coefficient_1e-10_m3_C": 1.03}, {"percent_of_the_conductivity": 91.5, "part_of_the_mean_Hall_coefficient_1e-10_m3_C": -2.54}]}, "magnetoresistance": {"about": "The rise of the resistivity in a field, in % and to no finer than 0.001, for equal paths. It depends only on the field times the path. A mean is over fields and currents along x, y and z. These values have no lab check.", "transverse_mean": {"r²SCAN": {"100 T nm": 1.7, "1000 T nm": 38.0}, "PBEsol": {"100 T nm": 1.6, "1000 T nm": 36.0}, "LAK": {"100 T nm": 1.8, "1000 T nm": 39.0}, "HSE06": {"100 T nm": 1.7, "1000 T nm": 38.0}, "r²SCAN with spin–orbit coupling": {"100 T nm": 1.6, "1000 T nm": 48.0}}, "longitudinal_mean": {"r²SCAN": {"100 T nm": 0.64, "1000 T nm": 14.0}, "PBEsol": {"100 T nm": 0.62, "1000 T nm": 15.0}, "LAK": {"100 T nm": 0.57, "1000 T nm": 11.0}, "HSE06": {"100 T nm": 0.6, "1000 T nm": 12.0}, "r²SCAN with spin–orbit coupling": {"100 T nm": 0.44, "1000 T nm": 10.0}}, "in_r²SCAN_at_100_T_nm": {"field along x": {"current along x": 0.66, "current along y": 1.4, "current along z": 2.6}, "field along y": {"current along x": 1.4, "current along y": 0.66, "current along z": 2.6}, "field along z": {"current along x": 1.1, "current along y": 1.1, "current along z": 0.61}}}, "Fermi_surface": {"r²SCAN": {"rho_lambda_1e-16_ohm_m2": {"along a": 10.7, "along c": 11.0, "mean": 10.8}, "mean_speed_1e5_m_s": 9.36, "ballistic_conductance_1e15_S_m2": {"(0001)": 0.722, "(10-10)": 0.697, "(11-20)": 0.707, "(10-11)": 0.694}}, "PBEsol": {"rho_lambda_1e-16_ohm_m2": {"along a": 10.2, "along c": 10.9, "mean": 10.4}, "mean_speed_1e5_m_s": 8.88, "ballistic_conductance_1e15_S_m2": {"(0001)": 0.734, "(10-10)": 0.732, "(11-20)": 0.742, "(10-11)": 0.723}}, "LAK": {"rho_lambda_1e-16_ohm_m2": {"along a": 11.6, "along c": 11.1, "mean": 11.4}, "mean_speed_1e5_m_s": 9.61, "ballistic_conductance_1e15_S_m2": {"(0001)": 0.702, "(10-10)": 0.653, "(11-20)": 0.661, "(10-11)": 0.655}}, "HSE06": {"rho_lambda_1e-16_ohm_m2": {"along a": 11.1, "along c": 11.3, "mean": 11.2}, "mean_speed_1e5_m_s": 10.6, "ballistic_conductance_1e15_S_m2": {"(0001)": 0.704, "(10-10)": 0.675, "(11-20)": 0.685, "(10-11)": 0.671}}, "r²SCAN with spin–orbit coupling": {"rho_lambda_1e-16_ohm_m2": {"along a": 11.3, "along c": 12.6, "mean": 11.7}, "mean_speed_1e5_m_s": 8.73, "ballistic_conductance_1e15_S_m2": {"(0001)": 0.646, "(10-10)": 0.655, "(11-20)": 0.665, "(10-11)": 0.644}}}, "at_0_K": {"Hall_coefficient_1e-10_m3_C": {"r²SCAN": {"equal_mean_free_paths": {"field along a": -1.18, "field along c": -2.36, "mean": -1.57}, "equal_relaxation_times": {"field along a": -0.069, "field along c": -1.79, "mean": -0.643}}}, "largest_change_of_a_component_with_finer_meshes_and_sheets_in_r²SCAN": {"equal_mean_free_paths": {"1e-10_m3_C": 0.002, "percent_of_the_largest_component": 0.1}, "equal_relaxation_times": {"1e-10_m3_C": 0.004, "percent_of_the_largest_component": 0.2}}}, "copper_calculated_likewise": {"Hall_coefficient_at_295_K_1e-10_m3_C": {"with_the_phonons'_scattering": {"r²SCAN": -0.399, "PBEsol": -0.389, "RPBE": -0.477}, "equal_mean_free_paths": {"r²SCAN": -0.357, "PBEsol": -0.358, "LAK": -0.35, "HSE06": -0.375}, "equal_relaxation_times": {"r²SCAN": -0.452, "PBEsol": -0.453, "LAK": -0.444, "HSE06": -0.472}}, "transverse_magnetoresistance_at_100_T_nm_percent": {"r²SCAN": 0.027, "PBEsol": 0.027, "LAK": 0.027, "HSE06": 0.028}}, "structure_in_r²SCAN": {"conventional_cell": {"lengths_A": [4.179, 4.179, 5.5262], "angles_deg": [90.0, 90.0, 120.0]}, "primitive_vectors_A": [[4.179, 0.0, 0.0], [-2.0895, 3.6191, 0.0], [0.0, 0.0, 5.5262]], "fractional_sites": [["Pt", 0.0, 0.0, 0.0], ["Pt", 0.0, 0.0, 0.5], ["Sb", 0.3333, 0.6667, 0.25], ["Sb", 0.6667, 0.3333, 0.75]]}, "notes_on_the_results": {"doubts": ["In HSE06 the program warned of a possible lower state, with a gap or unpaired spins, though true metals can get that warning too. None was searched for."]}, "run_times": ["r²SCAN relaxation of the crystal, with a search for lower electronic states, in our DFT code (4 atoms): 50 s on 32 vCPUs (Intel Xeon).", "r²SCAN Fermi sheets at 295 K, with their orbits in a magnetic field, in our DFT code (4 atoms): 332 s on 16 vCPUs (Intel Xeon).", "r²SCAN Fermi sheets at 0 K, with their orbits in a magnetic field, in our DFT code, 2 runs (4 atoms): 31 to 43 s each on 16 vCPUs (AMD EPYC).", "PBEsol Fermi sheets at 295 K, with their orbits in a magnetic field, in our DFT code (4 atoms): 196 s on 16 vCPUs (Intel Xeon).", "LAK Fermi sheets at 295 K, with their orbits in a magnetic field, in our DFT code (4 atoms): 260 s on 16 vCPUs (Intel Xeon).", "HSE06 Fermi sheets at 295 K, with their orbits in a magnetic field, in our DFT code (4 atoms): 444 s on 16 vCPUs (Intel Xeon).", "r²SCAN with spin–orbit coupling Fermi sheets at 295 K, with their orbits in a magnetic field, in our DFT code, in which at least one calculation stopped for want of memory: 131 s on 16 vCPUs (Intel Xeon).", "r²SCAN with spin–orbit coupling Fermi sheets at 295 K, with their orbits in a magnetic field, in our DFT code (4 atoms): 50 s on 16 vCPUs (Intel Xeon).", "r²SCAN phonons and their Hall coefficient, in our DFT code (4 atoms): 683 s on 32 vCPUs (AMD EPYC).", "PBEsol relaxation of the crystal, with a search for lower electronic states, in our DFT code (4 atoms): 21 s on 32 vCPUs (AMD EPYC).", "PBEsol phonons and their Hall coefficient, in our DFT code (4 atoms): 504 s on 32 vCPUs (Intel Xeon).", "RPBE relaxation of the crystal, with a search for lower electronic states, in our DFT code (4 atoms): 34 s on 32 vCPUs (AMD EPYC).", "RPBE phonons and their Hall coefficient, in our DFT code (4 atoms): 700 s on 32 vCPUs (AMD EPYC 9755).", "r²SCAN with spin–orbit coupling Fermi sheets at 295 K, for the sum over their triangles, in our DFT code (4 atoms): 124 s on 16 vCPUs (Intel Xeon)."]}